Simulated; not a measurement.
{"formula": "SbSBr", "space_group": "Pnma", "property": "orbital make-up of the electronic states", "method": {"name": "r²SCAN+rVV10, with Löwdin's projections of the states", "program": "our DFT code", "known_error": "In our tests on 61 crystals, our DFT code and VASP agreed within 0.05 eV on a centre and 1 point on a share nine times in ten, but another choice of orbitals often changes a share by 10 to 60% of itself, and typically moves a centre by 0.1 eV, or by 0.3 for an early metal's d and 0.7 for a metal's p."}, "notes": ["Our DFT code projects the states on free atoms' orbitals, made orthogonal by Löwdin's method, and our own script averages over energy, so counts and shares are approximate.", "A shell's centre is the mean energy of the middle 80% of its filled states, over all its element's atoms, and its marks are the means around their 10% and 90% points. Its count includes its share of the bonds, so a formally empty shell has one too.", "Energies are from the valence-band top, and states are counted down to −17 eV. A shell may have gaps between its marks, so its centre is a mean and needn't be a level. Weight in a distant band can pull a mark far out, and the centre too.", "The shares of the highest filled and the lowest empty state are means over any states that are degenerate with them. Those within 0.3 eV can differ, since a flatter band nearby can outweigh that state.", "The rest of the states lies in shells that aren't named, such as most elements' outer s, or in no orbital, as between the atoms.", "These states are calculated without spin–orbit coupling, which would split Br 4p and Sb 5p.", "The remaining notes are on the crystal's structure and ground state.", "The gap in r²SCAN+rVV10 is typically 20 to 30% too narrow, by our tests."], "structure": {"cell": {"a": 8.332, "b": 3.948, "c": 9.774}, "sites": [["Sb", "4c", 0.1199, 0.25, 0.1331], ["S", "4c", 0.339, 0.25, 0.4531], ["Br", "4c", 0.013, 0.25, 0.6762]], "relaxed_in": "r²SCAN+rVV10", "starting_structure": "a calculated one from the Materials Project"}, "values": {"filled_shells": {"Sb 5s": {"electrons_per_atom": 1.9, "centre_eV": -7.71, "lower_mark_eV": -12.3, "upper_mark_eV": -0.9}, "Sb 5p": {"electrons_per_atom": 2.3, "centre_eV": null, "lower_mark_eV": null, "upper_mark_eV": -1.3}, "S 3p": {"electrons_per_atom": 4.5, "centre_eV": -2.52, "lower_mark_eV": null, "upper_mark_eV": -0.6}, "Br 4p": {"electrons_per_atom": 5.4, "centre_eV": -1.98, "lower_mark_eV": -4.0, "upper_mark_eV": -0.7}}, "shares_within_0.3_eV_of_the_valence_band_top_percent": {"S 3p": 45, "Br 4p": 27, "Sb 5s": 14, "Sb 5p": 12, "the rest": 2}, "shares_within_0.3_eV_of_the_conduction_band_bottom_percent": {"Sb 5p": 66, "Br 4p": 12, "S 3p": 6, "Sb 5s": 1, "the rest": 15}, "shares_of_the_highest_filled_state_percent": {"S 3p": 57, "Sb 5p": 17, "Sb 5s": 15, "Br 4p": 9, "the rest": 1}, "shares_of_the_lowest_empty_state_percent": {"Sb 5p": 68, "Br 4p": 9, "S 3p": 5, "Sb 5s": 2, "the rest": 16}}, "ground_state": {"method": "r²SCAN+rVV10", "program": "our DFT code", "energy_above_hull_meV_per_atom": 0, "magnetic_order": "none"}, "notes_on_the_results": {"notes": ["Part of Sb 5p lies far down, among the s bands, which pull its lower mark down to −12.1 eV, and can pull its centre too, which comes out at −4.09 eV, so neither is given as a value.", "Part of S 3p lies far down, among the s bands, which pull its lower mark down to −6.1 eV, so that isn't given as a value.", "The remaining notes are on the crystal's structure and ground state.", "The crystal's relaxation began in space group Pna2_1 with 12 atoms in the primitive cell, and ended within 0.03 Å of the higher symmetry of space group Pnma."]}, "run_times": {"this_property": ["Our DFT code, r²SCAN+rVV10 single point with density of states (12 atoms, 63 k-points, 588-point k-mesh for the density of states): 27 s on 16 vCPUs (AMD EPYC)."]}}